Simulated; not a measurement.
{"formula": "Mn2N", "space_group": "Pbcn", "property": "band gap", "method": {"name": "HSE06, without phonons or spin–orbit coupling", "program": "dft", "known_error": "In our tests HSE06 left no gap in two magnets that are measured to have one of about 1 eV or more."}, "notes": ["The calculation keeps the crystal's symmetry, so it could miss a gap that needs orbitals or charges to order, or atoms to pair.", "The remaining notes are on the crystal's structure and ground state.", "r²SCAN can give a metal moments that are too large, or that the real one lacks, and can choose the wrong order.", "r²SCAN's large moments on Mn made several metals' volumes over 5% too large in our tests."], "caution": "The crystal's structure or ground state is in some doubt; see the notes after the results.", "structure": {"cell": {"a": 4.64, "b": 5.755, "c": 4.985}, "sites": [["Mn", "8d", 0.2473, 0.1255, 0.0874], ["N", "4c", 0, 0.3705, 0.25]], "relaxed_in": "r²SCAN", "starting_structure": "a calculated one from the Materials Project"}, "values": {"band_gap_eV": 0.0}, "ground_state": {"method": "r²SCAN", "program": "dft", "energy_above_hull_meV_per_atom": 38, "band_gap_eV": 0.0, "magnetic_order": "antiferromagnetic"}, "notes_on_the_results": {"notes": ["The remaining notes are on the crystal's structure and ground state.", "Another structure of this formula, one built by analogy in space group P4_2/mnm, lies 33 meV per atom below the crystal.", "A non-collinear magnetic order, of which none was calculated, is likely to be lower.", "In its magnetic order, a distortion strains the crystal by up to 0.3% and shifts atoms by up to 0.04 Å, which is averaged out in the structure that is given."]}, "run_times": {"this_property": ["HSE06 single point with band energies (24 atoms, 64 k-points, bands at 10 k-points, spin-polarised): 24 min on 16 vCPUs (AMD EPYC).", "HSE06 single point with band energies (24 atoms, 64 k-points, bands at 10 k-points, spin-polarised): 8.1 min on 32 vCPUs (AMD EPYC).", "PBEsol+U single point, 2 runs (24 atoms, 12 k-points, spin-polarised): 25 s each on 4 vCPUs (Intel Xeon).", "PBEsol+U search for the lowest filling of the orbitals (24 atoms, 12 k-points, spin-polarised, light settings): 15 s on 4 vCPUs (AMD EPYC).", "Together these used 11 vCPU-hours."]}}